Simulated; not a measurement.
{"formula": "CaAsP", "space_group": "Cc", "property": "Bader charges", "method": {"name": "r²SCAN, with Bader's analysis of the density", "program": "our DFT code", "known_error": "In our tests on over 100 crystals, our DFT code's and VASP's mean charges of an element differed by 0.01 e in the median, and by about 0.3 e at most, in perchlorates, where our DFT code's match a calculation with all the electrons."}, "notes": ["A Bader charge is not an oxidation state: in a salt it's usually smaller, and in an alloy it also counts how the atoms share the space.", "Our own script averages the atoms' charges, and gives any maximum of the density on a bond between two like atoms of a non-metal or metalloid to those atoms."], "values": {"mean_charges_e": {"Ca": 1.42, "As": -0.58, "P": -0.84}, "mean_basin_volumes_Å3": {"Ca": 14.5, "As": 27.3, "P": 26.9}}, "structure": {"cell": {"a": 5.522, "b": 9.566, "c": 5.722, "beta": 114.78}, "sites": [["Ca", "4a", 0, 0.1322, 0], ["As", "4a", 0.0945, 0.3928, 0.7265], ["P", "4a", 0.4071, 0.1086, 0.7756]], "relaxed_in": "r²SCAN", "starting_structure": "a calculated one from the Alexandria database"}, "ground_state": {"method": "r²SCAN", "program": "our DFT code", "energy_above_hull_meV_per_atom": 69, "magnetic_order": "none"}, "notes_on_the_results": {"notes": ["The remaining notes are on the crystal's structure and ground state.", "At its size, the gap in r²SCAN is typically 20 to 40% too narrow, by our tests, and can be under half the real one."]}, "run_times": {"this_property": ["Our DFT code, r²SCAN single point with Bader charges (6 atoms, 294 k-points): 18 s on 4 vCPUs (AMD EPYC)."]}}